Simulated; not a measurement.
{"material": "amorphous Hf₉₄Y₆ oxide", "family": "amorphous high-κ oxides", "design": {"base": "Hf", "second": "Y", "second_percent": 6, "third": null, "third_percent": 0, "fourth": null, "fourth_percent": 0, "nitrogen": 0}, "nominal_atomic_percent": {"Hf": 31.65, "O": 66.33, "Y": 2.02}, "method": "One cell of this glass, which learned potentials quenched from the melt and DFT then relaxed. One cell's values scatter about the glass's. Springs kept the hot anions from pairing. So fast a quench leaves more disorder than a real glass has, and the composition may really crystallise or unmix. VASP then calculated the cells in r²SCAN+rVV10 at one k-point, without spin. A cell counts as relaxed if no force is over 0.15 eV/Å. A learned potential proposes how the ions follow a strain or a field, and directions in which it slides are pinned. That can leave one cell's modulus a fifth too high. The moduli are Voigt's averages, an upper bound. Neighbours are counted within 1.32 times the cation's usual distance to its three nearest anions, and their means are over the cations. The mean bond length averages each kind of bond's median. The formation energy is from the elements' crystals and molecules, whose runs had their own cutoff and k-meshes, with no correction. The electrons' responses are plain r²SCAN's. The spectrum is of independent electrons on a finer mesh, with the empty bands raised by HSE06's shift. Tauc's line is fitted where α is 30,000 to 200,000 per cm, and no gap is given where it ends well below the cells' lowest transitions. The index is at 633 nm, from ε∞ in a finite field, with that spectrum's dispersion.", "check_against_measurements": {"summary": "Against measurements on dense films and bulk glasses of oxides and oxynitrides, this method's mean error, and its root-mean-square error in a change, were: density 1% low and 5% (45 cases); Young's modulus 18% low and 21% (29 cases); index 1% high and 3% (34 cases); dielectric constant κ 3% low and 37% (76 cases); Tauc gap 13% low and 23% (31 cases, and 1 with no value). Over amorphous materials of all sorts, they were 1% high and 2% for 50 bond lengths, and 1% high and 13% for 53 coordination numbers. No formation energy or thermal conductivity was compared.", "properties": {"density": {"bar": "met", "least_change_taken_as_resolved": "12%"}, "Young's modulus": {"bar": "missed, with an error in a change of 21% (23% among films), against a bar of 11% and 64% for predicting no change", "least_change_taken_as_resolved": "26%"}, "refractive index": {"bar": "missed, with an error in a change of 4.1% among films, against a bar of 3.5% and 19% for predicting no change", "least_change_taken_as_resolved": "7%"}, "dielectric constant κ": {"bar": "missed, with an error in a change of 37% (45% among films), against a bar of 15% and 90% for predicting no change", "least_change_taken_as_resolved": "57%"}, "Tauc gap": {"bar": "missed, with an error in a change of 23%, against a bar of 9% and 39% for predicting no change", "least_change_taken_as_resolved": "26%"}, "mean bond length": {"bar": "missed, with an error in a change of 2.7% among films, against a bar of 2% and 22% for predicting no change", "least_change_taken_as_resolved": "4%"}, "mean coordination number": {"bar": "missed, with an error in a change of 13% (15% among films), against a bar of 10% and 69% for predicting no change", "least_change_taken_as_resolved": "17%"}}}, "atoms_in_the_cell": {"Hf": 32, "O": 67, "Y": 2}, "density_g_per_cm3": 9.014, "youngs_modulus_gpa": 136.81, "mean_coordination": 6.265, "mean_bond_length_angstrom": 2.106, "formation_energy_ev_per_atom": -3.714, "static_dielectric_constant": 17.864, "refractive_index": 2.066, "tauc_gap_ev": 5.503, "bulk_modulus_gpa": 118.533, "shear_modulus_gpa": 52.312, "electronic_dielectric_constant": 4.144, "hse06_gap_between_levels_at_gamma_ev": 5.383, "failures": [], "structure_from_the_learned_potential": {"cubic_cell_side_angstrom": 10.965, "positions_angstrom": {"Hf": [[2.02, 1.034, 10.426], [5.188, 1.092, 3.842], [6.07, 6.334, 10.872], [10.9, 1.902, 8.241], [9.068, 7.343, 8.693], [8.389, 8.258, 1.169], [4.8, 9.082, 1.172], [1.873, 10.706, 2.482], [7.876, 0.502, 2.084], [3.816, 9.536, 5.273], [9.294, 5.044, 0.557], [7.44, 2.258, 9.593], [9.811, 9.85, 4.593], [8.53, 2.436, 5.08], [0.445, 9.467, 7.439], [6.476, 3.853, 2.12], [1.577, 7.137, 5.436], [3.28, 1.809, 6.761], [0.689, 3.546, 5.878], [4.353, 4.342, 5.27], [4.707, 6.993, 7.52], [9.397, 5.605, 3.794], [4.338, 3.93, 9.455], [1.62, 4.431, 0.269], [8.237, 10.715, 7.34], [4.889, 1.485, 0.639], [6.75, 8.461, 4.497], [10.453, 2.412, 2.497], [1.027, 5.702, 8.335], [4.841, 10.622, 8.665], [7.575, 5.136, 7.09], [10.032, 10.598, 10.6]], "O": [[0.59, 10.928, 9.001], [0.619, 5.511, 6.258], [2.557, 3.221, 5.329], [9.333, 9.419, 8.631], [2.591, 5.102, 9.576], [9.867, 2.656, 6.627], [2.202, 9.132, 6.538], [1.103, 1.539, 2.94], [8.63, 4.022, 2.457], [3.32, 0.078, 3.959], [8.091, 6.949, 4.367], [3.15, 0.953, 8.756], [10.176, 10.836, 6.443], [2.801, 8.952, 1.661], [4.241, 0.015, 6.694], [9.114, 1.12, 9.026], [10.942, 3.994, 1.397], [5.464, 8.186, 2.938], [10.398, 3.585, 4.25], [8.093, 9.432, 5.761], [10.816, 8.467, 5.699], [2.736, 6.6, 7.316], [5.766, 10.94, 1.994], [0.09, 5.507, 10.298], [5.363, 2.092, 9.676], [0.266, 6.528, 3.89], [0.635, 2.39, 10.151], [0.827, 10.775, 0.603], [9.605, 6.665, 1.967], [7.072, 2.038, 3.471], [9.434, 5.596, 7.858], [4.712, 8.687, 8.513], [5.152, 8.035, 5.761], [2.104, 5.833, 1.578], [4.666, 10.519, 10.658], [5.245, 5.764, 9.085], [7.21, 5.719, 1.446], [0.816, 3.729, 7.968], [3.045, 5.751, 4.745], [1.296, 1.535, 6.748], [9.34, 0.914, 3.784], [9.563, 1.197, 1.129], [6.561, 8.306, 0.325], [0.263, 9.561, 3.149], [7.303, 7.093, 7.773], [8.194, 10.215, 0.482], [5.761, 10.294, 4.619], [8.401, 6.721, 10.462], [8.115, 4.426, 5.269], [4.88, 2.332, 5.345], [3.077, 0.733, 1.194], [0.237, 7.647, 8.323], [5.603, 5.438, 6.394], [8.251, 9.427, 3.012], [3.134, 2.898, 10.875], [8.522, 3.678, 10.434], [6.964, 1.952, 0.77], [7.072, 3.606, 8.193], [5.465, 4.304, 0.316], [7.593, 1.271, 6.266], [3.963, 3.512, 7.545], [2.716, 8.199, 4.122], [5.294, 4.827, 3.489], [6.755, 0.119, 8.636], [4.809, 2.499, 2.363], [10.2, 8.674, 0.363], [4.454, 7.063, 0.718]], "Y": [[0.744, 7.632, 1.96], [3.853, 6.551, 2.856]]}}, "structure_relaxed_by_dft": {"cubic_cell_side_angstrom": 10.864, "positions_angstrom": {"Hf": [[2.095, 0.898, 10.35], [5.089, 1.132, 3.763], [6.029, 6.271, 10.787], [0.002, 1.864, 8.185], [9.043, 7.25, 8.717], [8.251, 8.104, 1.171], [4.701, 9.012, 1.061], [1.831, 10.577, 2.529], [7.776, 0.461, 2.06], [3.793, 9.471, 5.218], [9.392, 4.912, 0.475], [7.399, 2.18, 9.514], [9.684, 9.738, 4.554], [8.379, 2.389, 5.109], [0.444, 9.368, 7.384], [6.434, 3.901, 2.142], [1.553, 7.085, 5.351], [3.216, 1.78, 6.594], [0.641, 3.499, 5.797], [4.282, 4.353, 5.277], [4.685, 7.023, 7.489], [9.305, 5.55, 3.74], [4.457, 3.864, 9.231], [1.747, 4.29, 0.242], [8.156, 10.582, 7.318], [4.824, 1.549, 0.626], [6.68, 8.398, 4.417], [10.325, 2.359, 2.504], [1.112, 5.636, 8.243], [4.801, 10.666, 8.583], [7.481, 5.121, 7.082], [9.938, 10.453, 10.505]], "O": [[0.645, 10.791, 8.936], [0.611, 5.463, 6.195], [2.502, 3.216, 5.198], [9.293, 9.315, 8.565], [2.671, 4.998, 9.453], [9.742, 2.639, 6.625], [2.213, 9.072, 6.494], [0.969, 1.421, 3.13], [8.572, 4.015, 2.304], [3.242, 0.167, 4.025], [8.077, 6.932, 4.382], [3.059, 1.044, 8.549], [10.06, 10.732, 6.399], [2.742, 8.874, 1.606], [4.296, 0.039, 6.616], [9.089, 1.069, 8.964], [0.109, 3.867, 1.392], [5.365, 8.196, 2.858], [10.199, 3.559, 4.214], [7.967, 9.368, 5.713], [10.706, 8.371, 5.666], [2.742, 6.558, 7.232], [5.651, 10.856, 1.892], [0.2, 5.442, 10.213], [5.322, 1.939, 9.493], [0.273, 6.452, 3.806], [0.759, 2.33, 10.097], [0.826, 10.597, 0.627], [9.507, 6.53, 1.903], [7.008, 2.063, 3.418], [9.352, 5.515, 7.843], [4.677, 8.712, 8.484], [5.122, 7.988, 5.698], [2.149, 5.726, 1.551], [4.221, 10.537, 10.525], [5.187, 5.768, 8.999], [6.911, 5.894, 1.691], [0.876, 3.667, 7.879], [3.001, 5.752, 4.674], [1.23, 1.502, 6.582], [9.169, 0.863, 3.802], [9.478, 1.14, 1.135], [6.477, 8.274, 0.218], [0.19, 9.406, 3.088], [7.283, 7.082, 7.758], [8.125, 10.07, 0.493], [5.737, 10.253, 4.503], [8.256, 6.508, 10.419], [7.973, 4.38, 5.244], [4.856, 2.357, 5.266], [2.972, 0.877, 1.355], [0.283, 7.55, 8.279], [5.565, 5.466, 6.365], [8.13, 9.306, 2.977], [3.255, 2.838, 10.715], [8.612, 3.553, 10.256], [6.924, 1.894, 0.7], [6.803, 3.685, 8.283], [5.589, 4.199, 0.24], [7.439, 1.317, 6.391], [3.912, 3.511, 7.364], [2.666, 8.204, 4.046], [5.242, 4.805, 3.525], [6.765, 0.027, 8.722], [4.776, 2.579, 2.321], [10.047, 8.462, 0.245], [4.364, 7.021, 0.631]], "Y": [[0.753, 7.519, 1.851], [3.866, 6.497, 2.802]]}}, "run_times": ["melt and quench on the learned potential PET-MAD-S 1.6 (with VASP's single points, to correct its pressure), 6 runs (101 atoms): 7,618 to 12,310 s each on 4 vCPUs (AMD EPYC).", "r²SCAN+rVV10 relaxation in VASP, 6 runs (101 atoms): 448 to 2,681 s each on 16 vCPUs (AMD EPYC).", "r²SCAN response to a field in VASP, 4 runs (101 atoms): 1,623 to 1,997 s each on 16 vCPUs (AMD EPYC).", "r²SCAN+rVV10 force constants in VASP, 4 runs (101 atoms): 537 to 1,081 s each on 16 vCPUs (AMD EPYC, Intel Xeon).", "r²SCAN+rVV10 elastic constants in VASP, 6 runs (101 atoms): 908 to 1,448 s each on 16 vCPUs (AMD EPYC, Intel Xeon).", "HSE06 levels in VASP, 4 runs (101 atoms): 305 to 379 s each on 16 vCPUs (AMD EPYC).", "r²SCAN optical spectrum in VASP, 4 runs (101 atoms): 594 to 1,017 s each on 16 vCPUs (AMD EPYC)."]}